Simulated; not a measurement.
{"formula": "ThMgZn4", "space_group": "P6/mmm", "property": "relaxed structure and formation energy", "method": {"name": "r²SCAN", "program": "our DFT code", "known_error": "On alloys and other crystals with few anions or none in our tests, it missed measured formation enthalpies by 0.05 eV per atom and volumes by 1.5% on average. Its competing phases and elements may have used any of our builds. Put on one zero, their energies agreed within 0.13 meV per atom in nine of ten, but about one magnetic run in fifty ended in another state."}, "notes": ["A learned potential took the relaxation's first steps, and DFT finished it. No distortion of lower symmetry was looked for, except any that an order of spins or orbitals brings, so the crystal may be unstable against one.", "The values with spin–orbit coupling rest on a further run, with no atom moved. All the others leave it out. In our tests on ThN and ThTe, the coupling raised the formation energy by 0.01 eV per atom in our DFT code, but by 0.06 and 0.03 in VASP.", "The hull is built from a list of measured and predicted phases of these elements, in the same method. Most of those were relaxed by a learned potential and then loosely by DFT, which in a few left the potential's cell as it was.", "In our tests the cohesive energies of Th to Cm missed by up to 1 eV per atom.", "The states at the Fermi level are averaged over about 0.1 eV.", "The formation energy is relative to fcc Th, hcp Mg and hcp Zn.", "Our list of phases has no other structure of this formula, so none was compared.", "Thorium has no stable isotope, so this crystal is radioactive."], "structure": {"cell": {"a": 4.322, "c": 7.042}, "sites": [["Th", "1a", 0, 0, 0], ["Mg", "1b", 0, 0, 0.5], ["Zn", "4h", "1/3", "2/3", 0.2894]], "relaxed_in": "r²SCAN", "before_relaxation": {"source": "a guess, made by putting other elements into another crystal's structure, and relaxing or resizing it with learned potentials", "space_group": "P6/mmm", "cell": {"a": 4.366, "c": 6.955}, "sites": [["Th", "1a", 0, 0, 0], ["Mg", "1b", 0, 0, 0.5], ["Zn", "4h", "1/3", "2/3", 0.2874]]}}, "values": {"formation_energy_eV_per_atom": -0.291, "energy_above_hull_meV_per_atom": 0, "cohesive_energy_eV_per_atom": 2.55, "band_gap_eV": 0.0, "states_at_fermi_level_per_eV_per_atom": 0.4, "unenhanced_sommerfeld_coefficient_mJ_per_K2_per_mol_of_atoms": 0.95, "density_g_per_cm3": 7.55, "volume_Å3_per_atom": 18.99, "magnetic_order": "none", "formation_energy_with_spin_orbit_eV_per_atom": -0.294, "band_gap_with_spin_orbit_eV": 0.0, "states_at_fermi_level_with_spin_orbit_per_eV_per_atom": 0.4, "dimensions_of_bonding": 3, "is_polar": false, "nearest_neighbours_Å": {"Zn–Zn": 2.5, "Mg–Zn": 2.9, "Th–Zn": 3.22}, "neighbours": {"Th": "12 Zn at 3.22 Å and 2 Mg at 3.52 Å", "Mg": "12 Zn at 2.90 Å and 2 Th at 3.52 Å", "Zn": "4 Zn (3 at 2.50 and 1 at 2.97 Å), 3 Mg at 2.90 Å and 3 Th at 3.22 Å"}, "lowest_mixture_of_other_formulas": [{"formula": "ThZn4", "space_group": "I4/mmm", "share_of_atoms": 0.833, "formation_energy_eV_per_atom": -0.335, "structure_is_from": "the Materials Project"}, {"formula": "Mg", "share_of_atoms": 0.167}], "energy_above_that_mixture_meV_per_atom": -11}, "notes_on_the_results": {"notes": ["The relaxed crystal is itself among the listed phases, one built by analogy with a form of PrMgZn₄.", "No lower state came from starting with parallel or opposed spins."]}, "run_times": {"relaxation_and_ground_state": ["The learned potential PET-MAD, first guess at the structure, which DFT may not use (6 atoms): 11 s on 4 vCPUs (AMD EPYC).", "Our DFT code, r²SCAN single point, 10 runs: from 5 s (6 atoms, 384 k-points, light settings) to 23 s (12 atoms, 160 k-points, spin-polarised, light settings) on 4 vCPUs (Intel Xeon), summing to 1.9 min.", "Our DFT code, r²SCAN single point (12 atoms, 256 k-points, spin-polarised, light settings): 10 s on 16 vCPUs (Intel Xeon).", "Our DFT code, r²SCAN relaxation (6 atoms, 486 k-points, 5 steps): 14 s on 4 vCPUs (Intel Xeon).", "Our DFT code, r²SCAN relaxation (6 atoms, 1,008 k-points, 4 steps): 9 s on 16 vCPUs (Intel Xeon).", "Our DFT code, r²SCAN single point with band energies (6 atoms, 486 k-points, bands at 174 k-points): 15 s on 4 vCPUs (Intel Xeon).", "Our DFT code, r²SCAN single point with density of states (6 atoms, 196 k-points, 1,568-point k-mesh for the density of states): 14 s on 4 vCPUs (Intel Xeon).", "Our DFT code, r²SCAN+SOC single point with density of states (6 atoms, 196 k-points, 1,568-point k-mesh for the density of states): 10 s on 16 vCPUs (Intel Xeon).", "Together these used 19 vCPU-minutes."]}}